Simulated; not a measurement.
{"formula": "LiCrUSe4", "space_group": "Imma", "property": "orbital make-up of the electronic states", "method": {"name": "r²SCAN, with Löwdin's projections of the states", "program": "our DFT code", "known_error": "In our tests on 61 crystals, our DFT code and VASP agreed within 0.05 eV on a centre and 1 point on a share nine times in ten, but another choice of orbitals often changes a share by 10 to 60% of itself, and typically moves a centre by 0.1 eV, or by 0.3 for an early metal's d and 0.7 for a metal's p."}, "notes": ["Our DFT code projects the states on free atoms' orbitals, made orthogonal by Löwdin's method, and our own script averages over energy, so counts and shares are approximate.", "A shell's centre is the mean energy of the middle 80% of its filled states, over all its element's atoms, and its marks are the means around their 10% and 90% points. Its count includes its share of the bonds, so a formally empty shell has one too.", "Energies are from the Fermi level, and states are counted down to −12 eV, or −17 for Cr 3d, U 6d and Se 4p. A shell may have gaps between its marks, so its centre is a mean and needn't be a level. Weight in a distant band can pull a mark far out, and the centre too.", "In reality the 5f states of U are much changed by spin–orbit coupling and by correlation, which are left out, so their figures are only a rough guide.", "Densities of states are of both spins, and are converged to about 5%, except beside narrow peaks and in dips. Those at the Fermi level are averaged over about 0.1 eV, so beside a steep edge they take in its tail.", "The rest of the states lies in shells that aren't named, such as most elements' outer s, or in no orbital, as between the atoms. Most metals' empty p shells aren't projected on, so their neighbours' counts and shares take in part of that weight.", "The d shell of U is wide enough to take in part of the neighbours' states, so its weight in the filled states and at the Fermi level can be too high.", "These states are calculated without spin–orbit coupling, which would split Se 4p.", "The remaining notes are on the crystal's structure and ground state.", "A partly filled 5f shell has several states in r²SCAN, and a calculation can end in one that is up to 0.1 eV per atom above the lowest, with another gap and another ranking of the magnetic orders.", "The ground state's moments on uranium are the spins alone, without the orbital moments that spin–orbit coupling brings. The real moments on uranium, and their order, may be quite different, or they may vanish.", "r²SCAN puts the filled 5f levels of uranium too high and the empty ones too low, which can close a gap, and then makes its magnetic order unreliable.", "r²SCAN can give a metal moments that are too large, or that the real one lacks, and can choose the wrong order."], "caution": "The crystal's structure or ground state is in some doubt; see the notes after the results.", "structure": {"cell": {"a": 7.676, "b": 8.431, "c": 10.734}, "sites": [["Li", "4e", 0, 0.25, 0.6421], ["Cr", "4c", 0.25, 0.25, 0.25], ["U", "4a", 0, 0, 0], ["Se", "8h", 0, 0.0433, 0.2597], ["Se", "8i", 0.2461, 0.25, 1.008]], "relaxed_in": "r²SCAN", "starting_structure": "a calculated one from the Alexandria database"}, "values": {"filled_shells": {"Cr 3d": {"electrons_per_atom": 4.7, "centre_eV": -2.75, "lower_mark_eV": -4.5, "upper_mark_eV": -1.6}, "U 6d": {"electrons_per_atom": 2.3, "centre_eV": null, "lower_mark_eV": null, "upper_mark_eV": -2.1}, "U 5f": {"electrons_per_atom": 2.9, "centre_eV": -0.92, "lower_mark_eV": -2.5, "upper_mark_eV": -0.3}, "Se 4p": {"electrons_per_atom": 4.6, "centre_eV": -3.01, "lower_mark_eV": -4.5, "upper_mark_eV": -1.6}}, "states_at_the_fermi_level_per_eV_per_atom": 0.031, "mean_states_per_eV_per_atom_in_ranges_from_the_fermi_level": {"−1.5 to 0 eV": 0.39, "−0.3 to 0 eV": 0.16, "0 to 0.3 eV": null, "0 to 1.5 eV": 0.62}, "shares_at_the_fermi_level_percent": {"U 5f": 68, "Se 4p": 21, "Cr 3d": 8, "U 6d": 1, "the rest": 3}, "states_at_the_fermi_level_per_eV_per_atom_of_its_element": {"Cr 3d": 0.016, "U 6d": 0.002, "U 5f": 0.15, "Se 4p": 0.011}}, "ground_state": {"method": "r²SCAN", "program": "our DFT code", "energy_above_hull_meV_per_atom": 32, "magnetic_order": "ferromagnetic"}, "notes_on_the_results": {"notes": ["Part of U 6d lies far down, among the s bands, which pull its lower mark down to −13.1 eV, and can pull its centre too, which comes out at −4.78 eV, so neither is given as a value.", "No mean is given from 0 to 0.3 eV, since so many states lie near the range's far end that the table's steps of 0.05 eV, with a slight error in the Fermi level, could change it by over a tenth.", "Within 1.5 eV of the Fermi level the density of states, per eV and atom and averaged over about 0.1 eV, is highest (1.79) at the upper end of that range. Unaveraged, it is under 0.002, as in a gap or a very light band, from about −1.18 to −0.68 eV.", "The remaining notes are on the crystal's structure and ground state.", "The gap depends on the magnetic order: on the k-points of the final runs in r²SCAN, an order with opposed spins at +17.6 meV per Cr or U atom has a gap of about 0.4 eV, where the given order has none.", "The ground state's bands, in r²SCAN, touch or overlap only slightly, and that functional can close a real gap."]}, "run_times": {"this_property": ["Our DFT code, r²SCAN single point with density of states (14 atoms, 6×6×6 k-mesh, 12×12×12 k-mesh for the density of states, spin-polarised): 8.2 min on 16 vCPUs (Intel Xeon)."]}}